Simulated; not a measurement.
{"material": "amorphous Ge₁₄Sb₁₀As₆Te₇₀", "family": "selector and phase-change alloys", "design": {"base": "Te", "second": "Ge", "second_percent": 14, "third": "As", "third_percent": 6, "fourth": "Sb", "fourth_percent": 10}, "nominal_atomic_percent": {"As": 6.0, "Ge": 14.0, "Sb": 10.0, "Te": 70.0}, "method": "One cell of this glass, which learned potentials quenched from the melt and DFT then relaxed. One cell's values scatter about the glass's. The melts were cooled under a load, which was chosen to bring six trial glasses near their measured densities. So fast a quench leaves more disorder than a real glass has, and the composition may really crystallise or unmix. VASP then calculated the cells in r²SCAN+rVV10 at one k-point, without spin. A cell counts as relaxed if no force is over 0.15 eV/Å. A learned potential proposes how the ions follow a strain or a field, and directions in which it slides are pinned. That can leave one cell's modulus a fifth too high. The moduli are Voigt's averages, an upper bound. Neighbours are counted within 0.4 Å of the sum of their covalent radii but not across four-membered rings, and their means are over the atoms. The mean bond length averages each kind of bond's median. The formation energy is from the elements' crystals and molecules, whose runs had their own cutoff and k-meshes, with no correction. The electrons' responses are plain r²SCAN's. The spectrum is of independent electrons on a finer mesh, with the empty bands raised by HSE06's shift. Tauc's line is fitted where α is 100,000 to 400,000 per cm. The index is at 1550 nm, from that spectrum alone. The index leaves out the defects' absorption, below the Tauc gap or under 0.25 eV in r²SCAN. A nearly gapless cell's index can be a fifth from the others'.", "check_against_measurements": {"summary": "Against measurements on chalcogenide films and glasses, this method's mean error, and its root-mean-square error in a change, were: density 3% low and 4% (32 cases, and 1 with no value); Young's modulus 14% low and 20% (32 cases); index 7% high and 11% (18 cases); dielectric constant κ 4% high and 24% (8 cases, and 2 with no value); Tauc gap 22% low and 29% (27 cases). Over amorphous materials of all sorts, they were 1% high and 2% for 50 bond lengths, and 1% high and 13% for 53 coordination numbers. Between like materials the Tauc gap did no better than predicting no change. There were too few cases to judge dielectric constant κ. No formation energy or thermal conductivity was compared.", "properties": {"density": {"bar": "met", "least_change_taken_as_resolved": "10%"}, "Young's modulus": {"bar": "missed, with an error in a change of 20%, against a bar of 13% and 44% for predicting no change", "least_change_taken_as_resolved": "22%"}, "refractive index": {"bar": "missed, with an error in a change of 11%, against a bar of 3.5% and 22% for predicting no change", "least_change_taken_as_resolved": "13%"}, "mean bond length": {"bar": "missed, with an error in a change of 2.7% among films, against a bar of 2% and 22% for predicting no change", "least_change_taken_as_resolved": "4%"}, "mean coordination number": {"bar": "missed, with an error in a change of 13% (15% among films), against a bar of 10% and 69% for predicting no change", "least_change_taken_as_resolved": "17%"}}, "failed": {"Tauc gap, between like materials": "an error in a change of 29%, against a bar of 9% and 24% for predicting no change"}}, "atoms_in_the_cell": {"As": 6, "Ge": 14, "Sb": 10, "Te": 70}, "density_g_per_cm3": 5.611, "youngs_modulus_gpa": 20.12, "mean_coordination": 2.5, "mean_bond_length_angstrom": 2.738, "formation_energy_ev_per_atom": 0.058, "bulk_modulus_gpa": 16.708, "shear_modulus_gpa": 7.743, "failures": [], "structure_from_the_learned_potential": {"cubic_cell_side_angstrom": 15.023, "positions_angstrom": {"As": [[9.701, 4.933, 7.526], [11.262, 2.447, 14.226], [2.784, 5.565, 4.871], [5.377, 6.82, 10.802], [9.188, 9.352, 4.329], [7.718, 11.445, 14.033]], "Ge": [[2.72, 0.866, 1.981], [12.371, 12.302, 9.138], [13.357, 2.819, 11.097], [10.603, 3.645, 9.439], [12.996, 9.437, 2.033], [7.7, 2.576, 5.289], [1.766, 8.107, 14.843], [8.626, 11.832, 9.898], [6.798, 3.43, 10.146], [11.831, 14.363, 1.369], [12.094, 8.297, 10.908], [1.355, 2.047, 5.405], [0.395, 1.681, 13.934], [3.842, 14.751, 14.213]], "Sb": [[5.865, 11.042, 5.845], [0.994, 12.188, 9.712], [14.291, 5.124, 7.227], [7.294, 14.234, 3.118], [5.754, 9.228, 9.632], [0.732, 12.757, 0.609], [0.016, 5.521, 12.705], [2.126, 9.428, 3.227], [4.674, 12.656, 11.391], [2.18, 8.0, 8.343]], "Te": [[1.574, 3.245, 7.657], [9.396, 10.946, 6.449], [8.078, 7.092, 5.41], [12.381, 8.385, 4.457], [9.412, 8.179, 11.893], [3.555, 2.31, 3.985], [12.017, 5.784, 3.745], [5.291, 3.28, 12.206], [14.822, 6.861, 9.447], [12.745, 10.946, 6.93], [7.33, 2.038, 2.774], [9.359, 9.457, 8.985], [6.078, 6.812, 14.556], [9.362, 13.915, 0.634], [9.938, 9.857, 14.053], [0.523, 10.847, 7.266], [0.205, 0.304, 1.733], [5.726, 5.431, 1.968], [0.505, 14.617, 5.642], [13.064, 7.985, 13.567], [2.693, 6.164, 13.434], [9.389, 14.328, 5.036], [14.827, 11.137, 3.226], [13.08, 0.846, 5.229], [9.113, 12.814, 12.239], [12.099, 13.205, 3.673], [1.739, 4.758, 2.514], [10.242, 2.958, 5.803], [4.009, 13.656, 1.594], [14.526, 3.15, 3.94], [0.813, 7.136, 5.529], [14.274, 4.005, 14.976], [14.08, 14.222, 9.385], [10.18, 13.658, 8.861], [0.321, 7.181, 1.836], [2.94, 13.69, 8.224], [3.1, 9.597, 10.615], [12.726, 0.804, 12.653], [10.275, 5.73, 14.789], [0.921, 3.074, 11.373], [11.915, 1.89, 1.677], [6.29, 12.575, 9.024], [3.628, 5.666, 9.216], [4.558, 7.226, 3.754], [8.896, 1.258, 14.213], [3.302, 11.661, 4.803], [7.377, 0.428, 6.799], [1.73, 13.807, 13.01], [11.547, 6.694, 7.667], [7.563, 5.887, 9.702], [5.865, 10.182, 12.737], [6.081, 4.355, 6.27], [3.512, 9.804, 0.742], [9.229, 5.712, 3.29], [9.467, 7.922, 1.219], [12.74, 10.941, 11.285], [6.891, 10.435, 3.298], [12.762, 2.41, 8.587], [8.881, 1.886, 10.35], [0.231, 9.697, 13.455], [3.742, 0.382, 10.254], [11.74, 4.865, 11.527], [5.317, 8.392, 6.916], [5.195, 2.479, 8.234], [6.174, 14.32, 13.12], [7.606, 4.689, 13.771], [5.29, 14.258, 5.33], [10.756, 11.092, 2.29], [13.08, 12.88, 14.635], [3.307, 2.246, 14.852]]}}, "structure_relaxed_by_dft": {"cubic_cell_side_angstrom": 15.092, "positions_angstrom": {"As": [[9.661, 5.025, 7.606], [11.193, 2.401, 14.251], [2.825, 5.571, 4.881], [5.216, 6.838, 10.754], [9.202, 9.397, 4.477], [7.915, 11.479, 14.087]], "Ge": [[2.773, 0.876, 1.965], [12.389, 12.373, 9.124], [13.361, 2.791, 11.164], [10.582, 3.717, 9.547], [13.113, 9.419, 2.044], [7.777, 2.592, 5.36], [1.778, 8.144, 14.941], [8.612, 11.804, 9.984], [6.737, 3.447, 10.23], [11.963, 14.405, 1.411], [12.18, 8.307, 10.883], [1.439, 2.076, 5.418], [0.396, 1.717, 14.025], [3.857, 14.884, 14.147]], "Sb": [[5.761, 11.104, 5.819], [0.904, 12.298, 9.698], [14.184, 5.136, 7.357], [7.415, 14.263, 3.242], [5.655, 9.258, 9.564], [0.866, 12.718, 0.634], [0.041, 5.536, 12.727], [2.137, 9.452, 3.32], [4.703, 12.529, 11.516], [2.057, 8.14, 8.269]], "Te": [[1.565, 3.249, 7.676], [9.372, 11.02, 6.575], [8.192, 7.137, 5.543], [12.525, 8.346, 4.47], [9.473, 8.102, 11.97], [3.644, 2.333, 3.975], [12.045, 5.738, 3.864], [5.277, 3.449, 12.339], [14.817, 6.901, 9.493], [12.75, 10.986, 6.91], [7.55, 2.001, 2.825], [9.401, 9.448, 9.063], [6.185, 6.959, 14.632], [9.487, 13.835, 0.688], [10.098, 9.845, 14.039], [0.49, 10.996, 7.2], [0.262, 0.197, 1.759], [5.783, 5.481, 1.912], [0.678, 14.619, 5.489], [13.19, 7.991, 13.557], [2.716, 6.271, 13.426], [9.51, 14.357, 5.176], [14.897, 11.163, 3.242], [13.273, 0.73, 5.331], [9.186, 12.892, 12.246], [12.113, 13.22, 3.733], [1.743, 4.743, 2.565], [10.31, 3.054, 5.933], [4.157, 13.8, 1.448], [14.592, 3.06, 3.954], [0.859, 7.156, 5.594], [14.405, 4.037, 15.038], [14.058, 14.343, 9.343], [10.151, 13.669, 8.926], [0.333, 7.231, 1.893], [2.758, 14.015, 8.199], [3.069, 9.806, 10.596], [12.642, 0.77, 12.689], [10.313, 5.773, 15.026], [0.883, 2.984, 11.449], [12.052, 1.912, 1.57], [6.281, 12.589, 9.096], [3.525, 5.765, 9.096], [4.639, 7.208, 3.758], [8.88, 1.147, 14.415], [3.366, 11.897, 4.544], [7.504, 0.458, 6.921], [1.794, 13.753, 13.04], [11.61, 6.686, 7.773], [7.435, 5.925, 9.64], [6.038, 10.212, 12.768], [6.077, 4.33, 6.318], [3.518, 9.816, 0.797], [9.233, 5.812, 3.327], [9.532, 8.024, 1.249], [12.895, 10.98, 11.224], [6.983, 10.456, 3.354], [12.72, 2.413, 8.65], [8.883, 2.011, 10.637], [0.235, 9.77, 13.607], [3.889, 0.294, 10.285], [11.836, 4.897, 11.596], [4.951, 8.51, 6.868], [5.189, 2.442, 8.255], [6.154, 14.574, 12.95], [7.643, 4.784, 13.856], [5.415, 14.399, 5.438], [10.889, 11.09, 2.334], [13.253, 12.911, 14.761], [3.194, 2.299, 14.853]]}}, "run_times": ["melt and quench on a learned NEP in LAMMPS, and an anneal on PET-MAD-S 1.6, 6 runs (100 atoms): 843 to 1,000 s each on 4 vCPUs (AMD EPYC).", "r²SCAN+rVV10 relaxation in VASP, 6 runs (100 atoms): 670 to 7,864 s each on 16 vCPUs (AMD EPYC).", "r²SCAN response to a field in VASP, 2 runs (100 atoms): 2,421 to 2,496 s each on 16 vCPUs (AMD EPYC).", "r²SCAN+rVV10 force constants in VASP, 2 runs (100 atoms): 445 to 765 s each on 16 vCPUs (AMD EPYC).", "r²SCAN+rVV10 elastic constants in VASP, 6 runs (100 atoms): 1,001 to 1,852 s each on 16 vCPUs (AMD EPYC, Intel Xeon).", "HSE06 levels in VASP, 4 runs (100 atoms): 150 to 238 s each on 16 vCPUs (AMD EPYC, Intel Xeon).", "r²SCAN optical spectrum in VASP, 4 runs (100 atoms): 375 to 1,133 s each on 16 vCPUs (AMD EPYC, Intel Xeon).", "r²SCAN response to a field in VASP, with no result, 2 runs: 71 to 141 s each on 16 vCPUs (AMD EPYC, Intel Xeon)."]}